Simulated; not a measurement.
{"formula": "C14H10ClN3Pt", "space_group": "C2/c", "property": "relaxed structure and formation energy", "method": {"name": "r²SCAN+rVV10", "program": "dft", "known_error": "On molecular and organic crystals with hydrogen in our tests, none with a Hubbard U, it put 14 formation energies 0.1 eV per atom below their measured enthalpies, and made volumes 5% too small, on average. Its competing phases and elements may have used any of our builds. Put on one zero, their energies agreed within 0.13 meV per atom in nine of ten, but about one magnetic run in fifty ended in another state."}, "notes": ["The values with spin–orbit coupling rest on a further run, with no atom moved. All the others leave it out.", "The hull is built from a list of measured and predicted phases of these elements, in the same method. Most of those were relaxed by a learned potential and then loosely by DFT, which in a few left the potential's cell as it was.", "In our tests the cohesive energies of 22 transition metals missed by 0.4 eV per atom on average, and a compound carries its elements' errors in proportion.", "The formation energy leaves out zero-point energy, which matters with so much hydrogen.", "The cohesive energy is relative to free atoms, and not to free molecules.", "An organic compound can lie far above the hull and still keep, since its bonds change only over high barriers.", "The groups are judged by their atoms' distances, and leave out bonds to metals.", "A label such as C1 counts that element's sites, in the structure's order.", "The formation energy is relative to fcc Pt, graphite, N₂ molecules, H₂ molecules and Cl₂ molecules.", "Our list of phases has no other structure of this formula, so none was compared.", "In a crystal of molecules, the gap in r²SCAN+rVV10 was typically 35 to 45% narrower than by G₀W₀ in our tests."], "values": {"formation_energy_eV_per_atom": -0.011, "energy_above_hull_meV_per_atom": 236, "cohesive_energy_eV_per_atom": 5.29, "band_gap_eV": 2.02, "gap_is_direct": false, "least_direct_gap_eV": 2.05, "density_g_per_cm3": 2.48, "volume_Å3_per_atom": 10.41, "magnetic_order": "none", "formation_energy_with_spin_orbit_eV_per_atom": -0.01, "band_gap_with_spin_orbit_eV": 1.96, "least_direct_gap_with_spin_orbit_eV": 1.98, "covalent_groups_of_non_metals_per_formula_unit": {"C14H10N3": 1}, "dimensions_of_bonding": 0, "is_polar": false, "nearest_neighbours_Å": {"C–H": 1.08, "C–N": 1.34, "Pt–N": 1.88, "Pt–Cl": 2.34}, "neighbours": {"Pt": "3 N (1 at 1.88 and 2 at 2.05 Å) and 1 Cl at 2.34 Å [PtN₃Cl square, angles 78 to 102°]", "C1, C3, C5 and C7": "1 H at 1.08 Å and 2 C at 1.38 to 1.41 Å (C–C–C 107 to 120°)", "C2 and C4": "1 N at 1.34 to 1.39 Å and 2 C at 1.39 to 1.44 Å", "C6": "1 H at 1.08 Å, 1 N at 1.34 Å and 1 C at 1.39 Å (N–C–C 122°)", "N1 and N2": "2 C at 1.34 to 1.39 Å (113 to 120° apart) and 1 Pt at 1.88 to 2.05 Å", "H1, H2, H3, H4 and H5": "1 C at 1.08 Å", "Cl": "1 Pt at 2.34 Å"}, "lowest_mixture_of_other_formulas": [{"formula": "C", "share_of_atoms": 0.483}, {"formula": "NH3", "space_group": "P2_13", "share_of_atoms": 0.276, "formation_energy_eV_per_atom": -0.365, "structure_is_from": "the Materials Project"}, {"formula": "NH4Cl", "space_group": "P-43m", "share_of_atoms": 0.207, "formation_energy_eV_per_atom": -0.706, "structure_is_from": "the Materials Project"}, {"formula": "Pt", "share_of_atoms": 0.035}], "energy_above_that_mixture_meV_per_atom": 236}, "structure": {"cell": {"a": 10.851, "b": 13.312, "c": 8.478, "beta": 99.57}, "sites": [["Pt", "4e", 0, 0.0757, 0.25], ["C", "8f", 0.0511, 0.2224, 0.7087], ["C", "8f", 0.0816, 0.1209, 0.6845], ["C", "8f", 0.1597, 0.4794, 0.5168], ["C", "8f", 0.1675, 0.0575, 0.6175], ["C", "8f", 0.1828, 0.4185, 0.0025], ["C", "8f", 0.2192, 0.1107, 0.0732], ["C", "8f", 0.2343, 0.4099, 0.456], ["N", "4e", 0, 0.9344, 0.25], ["N", "8f", 0.1463, 0.0445, 0.1325], ["H", "8f", 0.0972, 0.2878, 0.671], ["H", "8f", 0.0842, 0.4542, 0.5763], ["H", "8f", 0.1269, 0.3622, 0.0503], ["H", "8f", 0.1961, 0.1889, 0.0887], ["H", "8f", 0.2171, 0.3301, 0.4627], ["Cl", "4e", 0, 0.2514, 0.25]], "relaxed_in": "r²SCAN+rVV10", "before_relaxation": {"source": "a measured one from the Crystallography Open Database", "space_group": "C2/c", "cell": {"a": 10.769, "b": 13.456, "c": 8.751, "beta": 98.94}, "sites": [["Pt", "4e", 0, 0.0756, 0.25], ["C", "8f", 0.0501, 0.2198, 0.7077], ["C", "8f", 0.081, 0.1196, 0.6836], ["C", "8f", 0.164, 0.4806, 0.5231], ["C", "8f", 0.1659, 0.0567, 0.6138], ["C", "8f", 0.1862, 0.4191, 0.01], ["C", "8f", 0.2164, 0.11, 0.0668], ["C", "8f", 0.2362, 0.4119, 0.4619], ["N", "4e", 0, 0.935, 0.25], ["N", "8f", 0.1445, 0.0444, 0.129], ["H", "8f", 0.089, 0.2755, 0.6736], ["H", "8f", 0.0992, 0.4593, 0.5742], ["H", "8f", 0.1374, 0.3723, 0.0515], ["H", "8f", 0.2003, 0.1775, 0.0757], ["H", "8f", 0.2199, 0.3445, 0.4707], ["Cl", "4e", 0, 0.2491, 0.25]]}}, "measured": ["Measured at 143 K: a = 10.769 Å, b = 13.456 Å, c = 8.751 Å and β = 98.94° (Inorganic Chemistry, 2012; COD 4330448). The relaxed volume is 3.6% smaller. In the measured cell, the relaxed fractional coordinates put every atom but H within 0.07 Å of its measured place, and every H within 0.21 Å. A measured place of H is often rough, above all where it was found with X-rays, which hardly see H and put it too near the atom that it is bonded to."], "notes_on_the_results": {"notes": ["DFT reaches this structure both by itself and after a learned potential has taken the relaxation's first steps. No distortion of lower symmetry was looked for, except any that an order of spins or orbitals brings, so the crystal may be unstable against one.", "The strongest bonds, judged by their lengths, form separate PtC₁₄N₃H₁₀Cl groups, and the shortest contact between those is H–H at 2.31 Å. Between atoms other than H it is Pt–C at 3.34 Å.", "No moments survive from a start with parallel spins.", "The band gap is indirect, from a point near k = (0.52, 0.48, −0.19) to a point near k = (0.32, 0.08, −0.04). At their nearest, the two edges' k-points lie 0.24 Å⁻¹ apart. The least direct gap lies at the zone-boundary point k = (0.5, 0.5, 0). Here k is in the reciprocal axes of the conventional cell."]}, "run_times": {"relaxation_and_ground_state": ["The learned potential PET-MAD, first guess at the structure, which DFT may not use (58 atoms): 45 s on 4 vCPUs (Intel Xeon).", "r²SCAN+rVV10 single point, 3 runs (58 atoms): from 10 s (16 k-points, spin-polarised) to 20 s (18 k-points, spin-polarised) on 16 vCPUs, summing to 40 s.", "r²SCAN+rVV10 relaxation, 5 runs (58 atoms): from 12 s (24 k-points, 2 steps) to 34 s (18 k-points, 14 steps) on 16 vCPUs (AMD EPYC), summing to 88 s.", "r²SCAN+rVV10 single point with band energies, 3 runs (58 atoms, 24 k-points): from 9 s (bands at 25 k-points) to 22 s (bands at 52 k-points) on 16 vCPUs (AMD EPYC), summing to 45 s.", "r²SCAN+rVV10+SOC single point with band energies (58 atoms, 12 k-points, bands at 12 k-points): 25 s on 16 vCPUs (Intel Xeon).", "Together these used 56 vCPU-minutes."]}}